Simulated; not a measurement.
{"formula": "C16H24CoKO10", "space_group": "R3", "property": "electric field gradients and quadrupole couplings", "method": {"name": "r²SCAN+rVV10", "program": "dft", "known_error": "In our tests on 74 crystals, 83 quadrupole couplings of various elements lay typically 10% from the measured ones, and within 25% four times in five, though small ones can be far off."}, "notes": ["The gradients are for atoms at rest. Vzz is the tensor's principal value of largest size. A coupling is the size of eQVzz/h, for the isotope's tabulated quadrupole moment Q (Stone, IAEA, INDC(NDS)-0833, 2021). A site's number counts its element's sites in the structure's order.", "Our tests had no ²H. Where water or a CH₃, NH₃ or NH₄ group turns, a measured coupling is an average, and can be far smaller.", "The remaining notes are on the crystal's structure and ground state.", "In a crystal of molecules, the gap in r²SCAN+rVV10 was typically 35 to 45% narrower than by G₀W₀ in our tests."], "caution": "Some of these results are doubtful; see the notes after them.", "structure": {"cell": {"a": 13.643, "c": 9.674}, "sites": [["K", "3a", 0, 0, 0.009], ["Co", "3a", 0, 0, 0.4154], ["H", "9b", 0.0143, 0.6571, 0.2643], ["H", "9b", 0.0006, 0.7625, 0.8133], ["H", "9b", 0.0257, 0.3485, 0.9976], ["H", "9b", 0.0126, 0.5474, 0.759], ["H", "9b", 0.0596, 0.5083, 0.3247], ["H", "9b", 0.0865, 0.4163, 0.7957], ["H", "9b", 0.1407, 0.3609, 0.5101], ["H", "9b", 0.1759, 0.788, 0.9308], ["C", "3a", 0, 0, 0.596], ["C", "9b", 0.0022, 0.7424, 0.923], ["C", "9b", 0.0265, 0.5474, 0.6474], ["C", "9b", 0.063, 0.9237, 0.3579], ["C", "9b", 0.0743, 0.405, 0.6836], ["C", "9b", 0.146, 0.361, 0.6231], ["O", "3a", 0, 0, 0.7159], ["O", "9b", 0.0717, 0.2277, 0.9534], ["O", "9b", 0.101, 0.5618, 0.9864], ["O", "9b", 0.1723, 0.7398, 0.6653]], "relaxed_in": "r²SCAN+rVV10", "starting_structure": "a measured one from the Crystallography Open Database"}, "values": {"sites": {"K": {"Vzz_1e21_V_per_m2": 2.54, "asymmetry": 0.0, "isotope": "39K", "quadrupole_coupling_size_MHz": 3.7, "highest_NQR_line_MHz": 1.85}, "Co": {"Vzz_1e21_V_per_m2": 0.65, "asymmetry": 0.0, "Vzz_axis": "along c (towards a neighbouring C)", "isotope": "59Co", "quadrupole_coupling_size_MHz": 6.61, "highest_NQR_line_MHz": 1.42}, "H1": {"Vzz_1e21_V_per_m2": 2.62, "asymmetry": 0.07, "isotope": "2H", "quadrupole_coupling_size_MHz": 0.181, "highest_NQR_line_MHz": 0.139}, "H2": {"Vzz_1e21_V_per_m2": 2.63, "asymmetry": 0.07, "isotope": "2H", "quadrupole_coupling_size_MHz": 0.181, "highest_NQR_line_MHz": 0.139}, "H3": {"Vzz_1e21_V_per_m2": 2.6, "asymmetry": 0.08, "isotope": "2H", "quadrupole_coupling_size_MHz": 0.18, "highest_NQR_line_MHz": 0.138}, "H4": {"Vzz_1e21_V_per_m2": 2.62, "asymmetry": 0.08, "isotope": "2H", "quadrupole_coupling_size_MHz": 0.181, "highest_NQR_line_MHz": 0.139}, "H5": {"Vzz_1e21_V_per_m2": 2.59, "asymmetry": 0.08, "isotope": "2H", "quadrupole_coupling_size_MHz": 0.179, "highest_NQR_line_MHz": 0.138}, "H6": {"Vzz_1e21_V_per_m2": 2.65, "asymmetry": 0.07, "isotope": "2H", "quadrupole_coupling_size_MHz": 0.183, "highest_NQR_line_MHz": 0.14}, "H7": {"Vzz_1e21_V_per_m2": 2.61, "asymmetry": 0.09, "isotope": "2H", "quadrupole_coupling_size_MHz": 0.181, "highest_NQR_line_MHz": 0.139}, "H8": {"Vzz_1e21_V_per_m2": 2.62, "asymmetry": 0.09, "isotope": "2H", "quadrupole_coupling_size_MHz": 0.181, "highest_NQR_line_MHz": 0.14}, "C1": {"Vzz_1e21_V_per_m2": -6.54, "asymmetry": 0.0}, "C2": {"Vzz_1e21_V_per_m2": 3.83, "asymmetry": 0.09}, "C3": {"Vzz_1e21_V_per_m2": 3.94, "asymmetry": 0.16}, "C4": {"Vzz_1e21_V_per_m2": -6.44, "asymmetry": 0.0}, "C5": {"Vzz_1e21_V_per_m2": 3.78, "asymmetry": 0.09}, "C6": {"Vzz_1e21_V_per_m2": 3.84, "asymmetry": 0.12}, "O1": {"Vzz_1e21_V_per_m2": 0.029, "asymmetry": 0.0, "isotope": "17O", "quadrupole_coupling_size_MHz": 0.018, "highest_NQR_line_MHz": 0.005}, "O2": {"Vzz_1e21_V_per_m2": -18.9, "asymmetry": 0.87, "isotope": "17O", "quadrupole_coupling_size_MHz": 11.7, "highest_NQR_line_MHz": 3.15}, "O3": {"Vzz_1e21_V_per_m2": 0.114, "asymmetry": 0.47, "isotope": "17O", "quadrupole_coupling_size_MHz": 0.071, "highest_NQR_line_MHz": 0.02}, "O4": {"Vzz_1e21_V_per_m2": -19.0, "asymmetry": 0.84, "isotope": "17O", "quadrupole_coupling_size_MHz": 11.8, "highest_NQR_line_MHz": 3.19}}}, "ground_state": {"method": "r²SCAN+rVV10", "program": "dft", "energy_above_hull_meV_per_atom": 235, "magnetic_order": "none"}, "notes_on_the_results": {"notes": ["By Löwdin's projections, Co's d orbitals hold 7.77 electrons, and dxy + dx²−y² − (dxz + dyz)/2 − dz² is 0.00, with z along the axis of Vzz. These counts move charge from anions to cations, so they compare only between sites with like neighbours, and to about 0.03 electron. A positive imbalance makes Vzz more positive, but uneven p orbitals, which aren't counted, often outweigh it.", "Where the asymmetry is near 1, Vzz's sign and axis say little."]}, "run_times": {"this_property": ["r²SCAN+rVV10 single point with electric field gradients (52 atoms, 100 k-points): 26 s on 16 vCPUs (AMD EPYC).", "r²SCAN+rVV10 single point (52 atoms, 100 k-points): 46 s on 16 vCPUs (Intel Xeon).", "Together these used 19 vCPU-minutes."]}}